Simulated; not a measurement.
{"formula": "C15H12O2", "space_group": "P2_1", "property": "Bader charges", "method": {"name": "r²SCAN+rVV10, with Bader's analysis of the density", "program": "our DFT code", "known_error": "In our tests on over 100 crystals, our DFT code's and VASP's mean charges of an element differed by 0.01 e in the median, and by about 0.3 e at most, in perchlorates, where our DFT code's match a calculation with all the electrons."}, "notes": ["Sites are numbered by element in the order of the structure's list, and are given only where an element's atoms differ by 0.05 e or more.", "A Bader charge is not an oxidation state: in a salt it's usually smaller, and in an alloy it also counts how the atoms share the space.", "Our own script averages the atoms' charges, and gives any maximum of the density on a bond between two like atoms of a non-metal or metalloid to those atoms.", "The remaining notes are on the crystal's structure and ground state.", "In a crystal of molecules, the gap in r²SCAN+rVV10 was typically 35 to 45% narrower than by G₀W₀ in our tests."], "values": {"mean_charges_e": {"C": 0.11, "H": 0.06, "O": -1.2}, "charges_of_unlike_sites_e": {"C1": -0.05, "C2": 0.06, "C3": 0.0, "C4": -0.04, "C5": -0.03, "C6": -0.05, "C7": 0.0, "C8": -0.04, "C9": -0.03, "C10": 0.38, "C11": 0.0, "C12": -0.05, "C13": -0.06, "C14": 1.58, "C15": -0.04, "H1": 0.08, "H2": 0.05, "H3": 0.07, "H4": 0.06, "H5": 0.05, "H6": 0.06, "H7": 0.08, "H8": 0.05, "H9": 0.08, "H10": 0.07, "H11": 0.03, "H12": 0.09, "O1": -1.17, "O2": -1.23}, "mean_basin_volumes_Å3": {"C": 10.1, "H": 6.4, "O": 16.3}}, "structure": {"cell": {"a": 5.493, "b": 7.577, "c": 12.745, "beta": 93.88}, "sites": [["C", "2a", 0.0094, 0, 0.4621], ["C", "2a", 0.0156, 0.9548, 0.268], ["C", "2a", 0.0514, 0.8032, 0.1947], ["C", "2a", 0.0741, 0.0268, 0.8884], ["C", "2a", 0.1119, 0.163, 0.8184], ["C", "2a", 0.1085, 0.9861, 0.5649], ["C", "2a", 0.1132, 0.1221, 0.2171], ["C", "2a", 0.1295, 0.929, 0.3788], ["C", "2a", 0.1318, 0.5288, 0.0535], ["C", "2a", 0.2511, 0.8039, 0.1332], ["C", "2a", 0.2951, 0.6687, 0.0636], ["C", "2a", 0.3319, 0.9025, 0.5862], ["C", "2a", 0.3514, 0.8424, 0.4009], ["C", "2a", 0.3655, 0.1, 0.1818], ["C", "2a", 0.4522, 0.8298, 0.5038], ["H", "2a", -0.0053, 0.1528, 0.1468], ["H", "2a", 0.0093, 0.0405, 0.6281], ["H", "2a", 0.1119, 0.2363, 0.2691], ["H", "2a", 0.1643, 0.566, 0.5537], ["H", "2a", 0.18, 0.4746, 0.7261], ["H", "2a", 0.1653, 0.4225, -0.0007], ["H", "2a", 0.2051, 0.92, 0.8969], ["H", "2a", 0.2726, 0.1619, 0.7734], ["H", "2a", 0.4089, 0.8896, 0.6665], ["H", "2a", 0.3762, 0.2608, 0.4806], ["H", "2a", 0.445, 0.7811, 0.3379], ["H", "2a", 0.4535, 0.6752, 0.0177], ["O", "2a", 0.4214, 0.9403, 0.1397], ["O", "2a", 0.4778, 0.7117, 0.8152]], "relaxed_in": "r²SCAN+rVV10", "starting_structure": "a measured one from the Crystallography Open Database"}, "ground_state": {"method": "r²SCAN+rVV10", "program": "our DFT code", "energy_above_hull_meV_per_atom": 177, "magnetic_order": "none"}, "notes_on_the_results": {"notes": ["The remaining notes are on the crystal's structure and ground state.", "Its volume ends 8% smaller than in the measured structure from which it began. The calculation leaves out thermal and zero-point expansion."]}, "run_times": {"this_property": ["Our DFT code, r²SCAN+rVV10 single point with Bader charges (58 atoms, 72 k-points): 29 s on 16 vCPUs (Intel Xeon)."]}}